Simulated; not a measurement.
{"material": "amorphous Hf₇₉Al₂₁ oxynitride with 7% N", "nominal_atomic_percent": {"Al": 7.42, "Hf": 27.91, "N": 4.53, "O": 60.15}, "how_its_cells_were_made": "The learned potential PET-MAD-S 1.6 cooled 6 melts of about 100 atoms (starting temperature 4300 to 4500 K) at 94 to 99 K/ps, with its pressure corrected to DFT's, to 45% of their starting temperature, and then to 300 K in a few ps. VASP, in r²SCAN+rVV10 without spin, then relaxed each glass's atoms and volume at 0 K. Springs kept the hot anions from pairing. So fast a quench leaves more disorder than a real glass has, and the composition may really crystallise or unmix.", "cell": "Number 6 of 6. One cell's values scatter about the glass's.", "atoms_in_the_cell": {"Al": 8, "Hf": 28, "N": 4, "O": 62}, "structure": {"method": "A learned potential's quench, last relaxed in r²SCAN+rVV10 by our DFT code.", "cubic_cell_side_angstrom": 10.754, "positions_angstrom": {"Al": [[9.34, 5.59, 5.89], [2.91, 3.22, 0.28], [10.69, 0.06, 3.2], [3.9, 10.67, 2.43], [1.48, 5.65, 1.59], [0.9, 7.96, 10.55], [0.0, 7.23, 7.73], [4.82, 8.19, 5.49]], "Hf": [[0.98, 3.76, 4.54], [4.82, 2.15, 4.63], [5.55, 7.67, 2.35], [8.11, 7.75, 4.34], [10.24, 4.72, 9.35], [10.1, 9.6, 5.87], [7.9, 3.93, 3.87], [5.17, 0.43, 7.59], [1.06, 0.31, 10.71], [2.66, 9.05, 7.8], [8.49, 1.63, 9.7], [0.28, 1.56, 7.83], [6.23, 1.39, 1.43], [7.94, 2.11, 6.6], [3.85, 9.21, 0.04], [7.4, 0.02, 4.22], [8.14, 9.36, 8.79], [6.97, 6.74, 9.98], [2.89, 2.98, 7.9], [3.83, 5.42, 5.07], [4.82, 4.31, 2.12], [1.93, 0.69, 5.16], [10.59, 2.99, 1.51], [8.78, 9.5, 1.32], [6.48, 5.16, 6.8], [3.81, 6.12, 10.09], [5.59, 3.61, 9.54], [1.34, 7.58, 4.46]], "N": [[9.22, 9.69, 3.64], [5.17, 7.56, 0.27], [3.5, 4.1, 9.53], [1.01, 9.74, 4.38]], "O": [[1.38, 2.46, 6.19], [4.24, 9.52, 6.49], [7.26, 0.53, 8.16], [0.93, 3.5, 8.47], [1.25, 10.53, 6.93], [7.68, 5.89, 3.6], [8.4, 8.15, 10.43], [10.16, 0.41, 9.33], [1.57, 2.21, 0.62], [4.42, 2.58, 0.98], [7.73, 0.36, 2.21], [9.97, 4.53, 4.59], [6.9, 2.44, 10.61], [0.23, 6.83, 9.41], [7.53, 8.14, 2.21], [3.33, 7.55, 4.79], [8.31, 5.34, 9.49], [3.73, 4.3, 6.71], [10.25, 5.61, 7.36], [6.64, 3.29, 7.84], [4.81, 6.01, 3.18], [5.04, 10.67, 0.87], [3.73, 1.45, 6.29], [4.27, 9.99, 8.99], [3.23, 0.97, 3.69], [6.22, 1.03, 5.86], [10.4, 0.74, 1.54], [8.19, 4.1, 6.05], [5.76, 5.0, 0.45], [4.08, 8.92, 2.41], [3.05, 4.82, 1.19], [5.51, 0.6, 3.36], [0.34, 4.89, 0.44], [5.66, 5.58, 8.73], [9.24, 2.62, 8.07], [1.94, 1.21, 8.98], [6.09, 8.57, 4.31], [7.84, 6.55, 6.14], [1.29, 7.93, 6.75], [1.8, 5.5, 5.07], [9.7, 2.97, 10.48], [8.12, 1.88, 4.56], [1.83, 9.29, 9.71], [5.2, 6.58, 6.1], [2.29, 7.08, 0.42], [3.59, 3.67, 3.87], [4.61, 1.96, 8.68], [8.86, 3.34, 2.31], [5.83, 4.01, 5.18], [1.08, 4.14, 2.64], [6.19, 3.01, 2.86], [2.57, 10.47, 1.17], [7.93, 10.6, 10.54], [9.72, 8.67, 7.73], [10.04, 7.33, 5.14], [3.31, 7.38, 8.67], [9.63, 0.74, 6.42], [8.02, 9.44, 5.78], [10.71, 9.13, 0.69], [0.54, 1.66, 3.88], [6.76, 8.08, 8.48], [1.04, 6.9, 2.71]]}}, "density": {"method": "The volume that VASP's r²SCAN+rVV10 gave after the learned potential's quench.", "known_error": "It was 4% from the measured density (root mean square) in 45 oxide glasses and dense films.", "g_per_cm3": 8.36}, "thermal_conductivity": {"method": "Calculated by the harmonic theory of Allen and Feldman, in r²SCAN+rVV10 without spin, by our plane-wave PAW DFT code. That relaxed the cell's atoms again at its volume, to 0.003 eV/Å, and found its force constants by perturbation theory, at 500 eV and Γ. They were interpolated to 4×4×4 wavevectors, with the long-ranged forces of the Born charges. A mode's diffusivity sums its couplings to the others by the heat flux, and we gave that sum's delta function a Gaussian's standard deviation of 1.2 meV, which is four spacings of the lower half of the modes. The modes have Bose–Einstein statistics, and the structure is frozen at every temperature. Anharmonicity, the long free paths of sound waves, any electrons' heat and a film's interfaces are left out.", "known_error": "It usually reads low, and it failed its check on films. For about 55 bulk oxide glasses at room temperature, it gave a median 0.8 of the measured value, and 0.65 to 1.1 for eight in ten. About a quarter of those were measured as diffusivities, which we multiplied by our own heat capacities. For 19 oxide and nitride films the median was 0.8 too, but that range was 0.5 to 1.6, and it predicted the changes between one laboratory's films no better than assuming none. In–Zn and In–Ga–Zn oxides read 0.45 to 0.75, and no oxide of Hf or Zr could be checked. Other temperatures are nearly unchecked, and the cold values can be much lower still, as Si₃N₄'s was at 100 K.", "at_300_k_w_per_m_k": 0.843, "along_x_y_and_z_at_300_k_w_per_m_k": [0.806, 0.868, 0.854], "by_temperature_w_per_m_k": {"100 K": 0.388, "150 K": 0.548, "200 K": 0.676, "250 K": 0.772, "300 K": 0.843, "400 K": 0.933, "500 K": 0.985, "600 K": 1.02}}, "dielectric_response": {"method": "Perturbation theory in r²SCAN+rVV10 by our DFT code, on a shifted 2×2×2 mesh, with the ions' part from the harmonic modes at Γ. One soft mode can dominate that part in a cell.", "known_error": "These weren't themselves checked against measurements. In 356 oxide cells both constants were a median 2% above those of a method in VASP, whose static constant erred by about 25% against measured oxides. That one was 1.6 to 1.8 times too high for five of nine films with much La or Zr, and only 0.4 to 0.6 of the four highest measured constants, those of Nb₂O₅, SrTa₂O₆, LaLuO₃ and a bismuth borate.", "electronic_dielectric_constant": 4.26, "static_dielectric_constant": 18.9, "mean_born_charges_e": {"Al": 3.0, "Hf": 4.89, "N": -2.93, "O": -2.4}}, "run_times": ["r²SCAN+rVV10 relaxation, perturbation theory with a field and Allen–Feldman sums in our DFT code (102 atoms): 834 s on 16 vCPUs (AMD EPYC)."]}